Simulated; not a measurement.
{"formula": "SnHPO4", "space_group": "P2_1/c", "property": "orbital make-up of the electronic states", "method": {"name": "r²SCAN+rVV10, with Löwdin's projections of the states", "program": "our DFT code", "known_error": "In our tests on 61 crystals, our DFT code and VASP agreed within 0.05 eV on a centre and 1 point on a share nine times in ten, but another choice of orbitals often changes a share by 10 to 60% of itself, and typically moves a centre by 0.1 eV, or by 0.3 for an early metal's d and 0.7 for a metal's p."}, "notes": ["Our DFT code projects the states on free atoms' orbitals, made orthogonal by Löwdin's method, and our own script averages over energy, so counts and shares are approximate.", "A shell's centre is the mean energy of the middle 80% of its filled states, over all its element's atoms, and its marks are the means around their 10% and 90% points. Its count includes its share of the bonds, so a formally empty shell has one too.", "Energies are from the valence-band top, and states are counted down to −12 eV, or −17 for Sn 5s. A shell may have gaps between its marks, so its centre is a mean and needn't be a level. Weight in a distant band can pull a mark far out, and the centre too.", "The shares of the highest filled and the lowest empty state are means over any states that are degenerate with them. Those within 0.3 eV can differ, since a flatter band nearby can outweigh that state.", "The rest of the states lies in shells that aren't named, such as most elements' outer s, or in no orbital, as between the atoms.", "These states are calculated without spin–orbit coupling, which would split Sn 5p.", "The remaining notes are on the crystal's structure and ground state.", "The gap in r²SCAN+rVV10 is typically 20 to 30% too narrow, by our tests."], "caution": "Some of these results are doubtful; see the notes after them.", "values": {"filled_shells": {"Sn 5s": {"electrons_per_atom": 1.8, "centre_eV": -3.47, "lower_mark_eV": -8.3, "upper_mark_eV": -0.4}, "Sn 5p": {"electrons_per_atom": 1.0, "centre_eV": -3.78, "lower_mark_eV": -7.6, "upper_mark_eV": -0.5}, "H 1s": {"electrons_per_atom": 0.4, "centre_eV": -8.78, "lower_mark_eV": -10.4, "upper_mark_eV": -5.4}, "P 3p": {"electrons_per_atom": 1.1, "centre_eV": -6.42, "lower_mark_eV": -8.7, "upper_mark_eV": -3.9}, "O 2p": {"electrons_per_atom": 5.0, "centre_eV": -4.21, "lower_mark_eV": -8.2, "upper_mark_eV": -1.8}}, "shares_within_0.3_eV_of_the_valence_band_top_percent": {"Sn 5s": 42, "O 2p": 40, "Sn 5p": 14, "P 3p": 1, "the rest": 2}, "shares_within_0.3_eV_of_the_conduction_band_bottom_percent": {"Sn 5p": 76, "O 2p": 5, "P 3p": 1, "H 1s": 1, "the rest": 16}, "shares_of_the_highest_filled_state_percent": {"O 2p": 42, "Sn 5s": 42, "Sn 5p": 13, "P 3p": 1, "the rest": 2}, "shares_of_the_lowest_empty_state_percent": {"Sn 5p": 75, "O 2p": 4, "P 3p": 2, "H 1s": 2, "the rest": 17}}, "structure": {"cell": {"a": 4.595, "b": 13.431, "c": 5.753, "beta": 98.37}, "sites": [["Sn", "4e", 0.0609, 0.1552, 0.119], ["H", "4e", 0.4118, 0.0131, 0.7093], ["P", "4e", 0.4184, 0.6506, 0.9251], ["O", "4e", 0.186, 0.7183, 0.7864], ["O", "4e", 0.3127, 0.2135, 0.4658], ["O", "4e", 0.3039, 0.59, 0.1151], ["O", "4e", 0.4878, 0.0805, 0.7699]], "relaxed_in": "r²SCAN+rVV10", "starting_structure": "a measured one from the Crystallography Open Database"}, "ground_state": {"method": "r²SCAN+rVV10", "program": "our DFT code", "energy_above_hull_meV_per_atom": 0, "magnetic_order": "none"}, "notes_on_the_results": {"notes": ["What a shell has below the lowest energy that is counted, as in the 2s bands of N, O and F, is left out, so its count can be short. That limit may run through a band here, so the marks and centres of H 1s may depend on it."]}, "run_times": {"this_property": ["Our DFT code, r²SCAN+rVV10 single point with density of states (28 atoms, 90 k-points, 600-point k-mesh for the density of states): 60 s on 16 vCPUs (AMD EPYC)."]}}